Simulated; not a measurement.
{"material": "amorphous SiO₂/largely crystalline HfO₂ with an oxide layer of Zr", "family": "dipole layers between amorphous silica and largely crystalline hafnia", "design": {"dopant": "Zr", "codopant": null, "share": 50}, "added_cations_1e14_per_cm2": {"Zr": 7.26}, "method": "Learned potentials made this structure. NEP89 quenched the two films, and PET-MAD relaxed them, and then, with every mass set to 25 u, melted the middle of the stack at 5000 K, held it at 3200 K for 4.5 ps, cooled it to 1400 K in 9 ps and then to 100 K, and relaxed it. r²SCAN at 500 eV (PAW, Γ point, dipole correction) then relaxed it for up to 12 steps, towards 0.12 eV/Å. Atoms tagged 0 stayed where the potentials put them, and those tagged 2 moved as one body. The undoped stacks' and crystalline oxides' values were calculated beforehand in the DFT code, with the same PAW files. A threshold shift is the vacuum step of a blank, which is the same stack with a layer of HfO₂, less this stack's.", "check_against_measurements": "This method missed its check: for six elements, differences between mean shifts were 0.32 V off, where 0.25 was allowed and predicting no change gives 0.44. That supports a large change's direction, and not its size. The other quantities are unchecked. No measured shift was compared for Zr.", "limits": "There is no silicon channel, gate metal or fixed charge, and the layer was put at the interface by hand. The potentials have no explicit long-range electrostatics. PET-MAD's energies favour large dipoles more than r²SCAN's do, so it probably exaggerates differences between layers. The slab's free faces can set its gap. The melt's height is fixed by an assumed volume for each oxide, which the added thickness mostly repeats.", "note": "This is one small glass. Its step scatters from glass to glass by 0.6 to 1.2 V, depending on the layer, so only the mean of many is a prediction. A state's shares are as the DFT code divides it among the atoms, and another division would give other shares.", "zero_of_the_shifts": "The blank only adds HfO₂ to HfO₂, which should shift nothing, yet its vacuum step lies 0.26 ± 0.05 V from that of the stack with no layer, for an unknown cause. So the zero of these shifts is unsure by about that much, and those from the blank were mostly more negative than the measured ones. This layer's mean shift is negative from the blank and positive from the stack with no layer, so the calculation doesn't show which way it moves a threshold.", "threshold_shift_of_all_cells_V": {"mean": -0.075, "standard_error": 0.065, "cells": 125, "mean_from_the_stack_with_no_layer": 0.199}, "r2SCAN": {"vacuum_step_hafnia_less_silica_eV": -0.316, "slab_gap_eV": 3.58, "highest_filled_state_shares": {"O": 0.95, "Si": 0.0, "Hf": 0.05, "Zr": 0.0}, "lowest_empty_state_shares": {"O": 0.39, "Si": 0.02, "Hf": 0.08, "Zr": 0.52}, "threshold_shift_V": -0.65, "largest_force_left_eV_per_angstrom": 0.106, "dopants": {"Zr": {"effective_coordination_number": 5.24, "oxygen_bond_angstrom": 2.09, "share_of_its_oxygens_on_Si": 0.39, "share_of_its_oxygens_on_Hf": 0.57}}, "Si_O_Si_bridges": 42, "oxygens_on_one_Si": 12, "O_O_bonds": 0}, "HSE06_on_that_structure": {"vacuum_step_hafnia_less_silica_eV": -0.337, "slab_gap_eV": 4.642}, "structure_from_the_learned_potentials": {"cell_angstrom": [10.5, 10.5, 29.0], "elements": "O Si Si Si O O O Si O O O O O O O Si O O Si Si O O Si O O Si O O Si O Si O Si O Si O O O Si O O O O O Si Si O O O Si O O O O Si O O Si O O O O O Si O Si O Si Si Si O O O O Hf O O O Hf Hf O Hf O Hf Hf O O Hf O O O O Hf O O O O Hf Hf O O O Hf O O Hf O O O O Hf O Hf Hf O O Hf Hf Hf O O O O O O O O O Hf O O Hf Hf Hf Hf O O O O Hf O O O O Zr Zr O Zr Zr O O O O Zr O Zr O O Zr O O O O Zr O O O O", "tags": "000101011001010100111011011100010111100000010000100101010111101011000101121212111112222212121112122222221121222112121211212212111121221211222111111111111111111111111111", "positions_angstrom": [[7.743, 0.365, 5.493], [9.655, 6.299, 8.111], [7.18, 1.645, 6.368], [8.323, 5.824, 10.815], [1.966, 5.513, 5.695], [2.683, 4.01, 9.593], [10.245, 7.582, 7.326], [2.197, 9.454, 10.238], [1.829, 0.457, 10.743], [6.762, 8.245, 5.298], [7.498, 1.3, 7.946], [9.691, 0.646, 10.503], [8.402, 5.485, 7.461], [5.128, 1.857, 12.765], [0.429, 5.288, 8.033], [0.277, 8.65, 12.188], [3.124, 0.401, 6.719], [3.268, 7.054, 7.457], [0.574, 10.394, 14.524], [1.775, 3.877, 10.912], [6.879, 6.188, 10.186], [9.973, 4.476, 5.741], [5.462, 6.101, 10.937], [5.316, 7.376, 11.931], [5.882, 6.712, 7.286], [1.558, 6.151, 12.91], [8.272, 6.461, 12.368], [7.401, 9.984, 10.008], [1.796, 0.036, 7.589], [5.55, 1.588, 6.168], [4.544, 6.226, 8.044], [0.984, 8.492, 10.761], [3.195, 3.532, 8.136], [9.354, 6.443, 9.722], [9.466, 2.474, 14.872], [8.314, 3.13, 13.955], [1.27, 5.307, 11.536], [1.057, 1.199, 8.484], [6.973, 10.341, 8.495], [4.412, 6.795, 5.159], [4.245, 4.676, 7.661], [9.366, 8.758, 5.307], [4.045, 2.17, 8.244], [5.394, 4.813, 12.01], [7.913, 9.271, 5.887], [8.308, 4.665, 6.064], [7.144, 5.593, 5.26], [2.264, 9.379, 8.635], [2.671, 3.249, 12.079], [2.872, 6.86, 5.879], [5.365, 10.351, 8.137], [4.462, 6.28, 9.677], [7.734, 9.245, 7.536], [3.562, 8.948, 10.883], [6.051, 6.814, 5.674], [0.568, 2.849, 10.547], [7.751, 3.126, 6.038], [8.463, 10.345, 11.203], [1.029, 9.766, 13.082], [9.943, 9.309, 15.031], [1.814, 5.21, 14.187], [1.903, 3.441, 7.124], [8.234, 4.303, 11.346], [0.908, 4.65, 6.601], [0.275, 7.229, 13.017], [3.973, 8.21, 12.263], [0.64, 10.018, 6.618], [0.274, 8.526, 6.127], [4.538, 0.976, 7.286], [0.621, 1.315, 10.058], [1.712, 7.989, 5.489], [9.178, 9.022, 11.996], [5.516, 5.842, 18.178], [2.218, 5.777, 22.02], [5.261, 2.364, 19.584], [10.191, 2.282, 21.813], [5.995, 4.144, 20.21], [2.218, 9.277, 22.023], [4.346, 5.432, 19.834], [0.473, 5.82, 19.436], [9.531, 7.536, 18.646], [7.466, 6.632, 18.802], [6.55, 7.486, 20.215], [3.684, 9.276, 23.42], [6.348, 0.533, 22.318], [7.464, 2.284, 22.021], [4.936, 5.782, 21.836], [6.348, 7.531, 22.319], [10.417, 3.594, 15.549], [4.979, 0.53, 23.793], [3.592, 5.316, 16.388], [7.794, 4.033, 23.837], [6.032, 9.196, 16.403], [1.005, 4.031, 20.194], [8.909, 5.133, 19.053], [7.461, 9.283, 22.023], [9.308, 6.847, 15.547], [3.684, 2.276, 23.42], [8.941, 2.281, 23.401], [10.233, 7.532, 23.768], [7.793, 0.534, 23.836], [10.189, 5.78, 21.813], [3.683, 5.776, 23.418], [4.936, 9.282, 21.837], [6.94, 6.203, 14.473], [1.71, 2.287, 19.42], [2.536, 7.526, 23.837], [5.957, 0.476, 20.111], [2.536, 4.026, 23.836], [4.979, 7.528, 23.793], [1.104, 0.526, 22.301], [7.309, 4.378, 16.704], [3.351, 7.221, 17.5], [1.104, 4.026, 22.298], [3.098, 2.709, 15.058], [2.536, 0.526, 23.841], [4.421, 9.762, 19.74], [8.941, 5.78, 23.401], [10.179, 8.169, 16.771], [0.523, 5.011, 17.498], [10.234, 4.028, 23.769], [5.639, 3.958, 14.737], [10.232, 0.531, 23.769], [4.979, 4.03, 23.794], [0.996, 7.626, 20.225], [4.937, 2.283, 21.837], [7.257, 2.423, 18.441], [8.67, 1.991, 16.232], [10.338, 9.306, 19.747], [2.105, 2.439, 17.419], [2.219, 2.275, 22.022], [5.712, 5.601, 16.058], [1.103, 7.527, 22.298], [8.94, 9.281, 23.401], [8.656, 0.862, 18.309], [7.463, 5.782, 22.021], [1.576, 7.824, 16.956], [3.988, 7.844, 19.325], [7.794, 7.531, 23.835], [6.348, 4.032, 22.319], [10.189, 9.281, 21.813], [10.102, 2.358, 18.525], [3.446, 0.979, 19.512], [2.56, 5.86, 18.854], [9.268, 3.883, 17.503], [5.869, 0.151, 13.441], [4.305, 9.814, 17.501], [7.256, 4.616, 13.143], [6.547, 2.315, 16.492], [4.828, 7.518, 16.063], [6.968, 9.104, 14.551], [0.994, 0.46, 20.124], [1.854, 0.123, 15.493], [1.921, 4.206, 16.024], [4.379, 9.369, 13.294], [4.11, 3.34, 13.37], [5.34, 0.774, 15.344], [7.216, 7.808, 17.209], [8.392, 7.675, 14.067], [8.632, 10.259, 19.867], [7.561, 0.442, 12.378], [10.313, 1.296, 14.187], [7.108, 0.208, 17.156], [3.352, 1.106, 16.476], [3.56, 3.562, 19.692], [2.839, 7.157, 12.744], [4.838, 2.304, 17.505], [10.138, 9.976, 17.749]]}, "structure_after_r2SCAN": {"cell_angstrom": [10.5, 10.5, 29.0], "elements": "O Si Si Si O O O Si O O O O O O O Si O O Si Si O O Si O O Si O O Si O Si O Si O Si O O O Si O O O O O Si Si O O O Si O O O O Si O O Si O O O O O Si O Si O Si Si Si O O O O Hf O O O Hf Hf O Hf O Hf Hf O O Hf O O O O Hf O O O O Hf Hf O O O Hf O O Hf O O O O Hf O Hf Hf O O Hf Hf Hf O O O O O O O O O Hf O O Hf Hf Hf Hf O O O O Hf O O O O Zr Zr O Zr Zr O O O O Zr O Zr O O Zr O O O O Zr O O O O", "tags": "000101011001010100111011011100010111100000010000100101010111101011000101121212111112222212121112122222221121222112121211212212111121221211222111111111111111111111111111", "positions_angstrom": [[7.743, 0.365, 5.493], [9.655, 6.299, 8.111], [7.18, 1.645, 6.368], [8.369, 5.877, 10.762], [1.966, 5.513, 5.695], [2.695, 4.026, 9.581], [10.245, 7.582, 7.326], [2.26, 9.515, 10.23], [1.908, 0.528, 10.716], [6.762, 8.245, 5.298], [7.498, 1.3, 7.946], [9.754, 0.672, 10.444], [8.402, 5.485, 7.461], [5.221, 1.927, 12.593], [0.429, 5.288, 8.033], [0.379, 8.738, 12.168], [3.124, 0.401, 6.719], [3.268, 7.054, 7.457], [0.786, 10.531, 14.426], [1.809, 3.924, 10.917], [6.935, 6.279, 10.134], [9.973, 4.476, 5.741], [5.528, 6.177, 10.901], [5.417, 7.48, 11.858], [5.882, 6.712, 7.286], [1.656, 6.244, 12.841], [8.408, 6.496, 12.297], [7.446, 9.996, 10.002], [1.796, 0.036, 7.589], [5.55, 1.588, 6.168], [4.544, 6.226, 8.044], [1.058, 8.543, 10.737], [3.195, 3.532, 8.136], [9.406, 6.511, 9.698], [9.71, 2.603, 14.745], [8.533, 3.24, 13.843], [1.315, 5.374, 11.494], [1.057, 1.199, 8.484], [6.973, 10.341, 8.495], [4.412, 6.795, 5.159], [4.245, 4.676, 7.661], [9.366, 8.758, 5.307], [4.045, 2.17, 8.244], [5.469, 4.909, 11.972], [7.913, 9.271, 5.887], [8.308, 4.665, 6.064], [7.144, 5.593, 5.26], [2.264, 9.379, 8.635], [2.726, 3.318, 12.072], [2.872, 6.86, 5.879], [5.365, 10.351, 8.137], [4.489, 6.31, 9.668], [7.734, 9.245, 7.536], [3.658, 9.049, 10.827], [6.051, 6.814, 5.674], [0.602, 2.888, 10.564], [7.751, 3.126, 6.038], [8.539, 10.401, 11.166], [1.208, 9.84, 13.0], [10.131, 9.473, 14.926], [1.958, 5.334, 14.115], [1.903, 3.441, 7.124], [8.252, 4.345, 11.241], [0.908, 4.65, 6.601], [0.376, 7.318, 12.988], [4.072, 8.303, 12.203], [0.64, 10.018, 6.618], [0.274, 8.526, 6.127], [4.538, 0.976, 7.286], [0.674, 1.362, 10.058], [1.712, 7.989, 5.489], [9.273, 9.104, 11.987], [5.788, 6.031, 18.008], [2.539, 5.979, 21.836], [5.561, 2.574, 19.395], [10.512, 2.484, 21.629], [6.289, 4.353, 20.022], [2.54, 9.48, 21.839], [4.628, 5.634, 19.675], [0.742, 6.019, 19.276], [9.811, 7.705, 18.522], [7.74, 6.824, 18.627], [6.843, 7.679, 20.034], [4.006, 9.478, 23.236], [6.67, 0.735, 22.134], [7.785, 2.486, 21.837], [5.258, 5.984, 21.652], [6.67, 7.733, 22.134], [10.636, 3.733, 15.424], [5.301, 0.732, 23.609], [3.81, 5.48, 16.221], [8.116, 4.235, 23.653], [6.265, 9.374, 16.271], [1.291, 4.238, 20.021], [9.16, 5.321, 18.894], [7.783, 9.485, 21.839], [9.478, 6.979, 15.461], [4.005, 2.478, 23.236], [9.262, 2.483, 23.217], [10.555, 7.734, 23.584], [8.114, 0.736, 23.652], [10.511, 5.983, 21.629], [4.004, 5.978, 23.234], [5.257, 9.484, 21.653], [7.074, 6.319, 14.36], [1.977, 2.482, 19.289], [2.858, 7.728, 23.652], [6.237, 0.672, 19.91], [2.858, 4.228, 23.652], [5.301, 7.73, 23.609], [1.426, 0.729, 22.117], [7.537, 4.53, 16.52], [3.583, 7.412, 17.347], [1.426, 4.228, 22.114], [3.314, 2.849, 14.97], [2.857, 0.728, 23.657], [4.689, 9.959, 19.586], [9.262, 5.982, 23.216], [10.394, 8.328, 16.634], [0.753, 5.171, 17.355], [10.556, 4.23, 23.585], [5.86, 4.006, 14.597], [10.553, 0.733, 23.585], [5.301, 4.232, 23.61], [1.308, 7.826, 20.04], [5.258, 2.485, 21.653], [7.542, 2.642, 18.259], [8.917, 2.105, 16.088], [10.627, 9.502, 19.577], [2.336, 2.613, 17.3], [2.54, 2.477, 21.838], [5.881, 5.703, 15.935], [1.425, 7.73, 22.114], [9.261, 9.483, 23.217], [8.893, 1.032, 18.156], [7.784, 5.984, 21.837], [1.8, 7.986, 16.778], [4.278, 8.032, 19.156], [8.116, 7.733, 23.651], [6.67, 4.234, 22.135], [10.511, 9.483, 21.629], [10.346, 2.524, 18.38], [3.727, 1.178, 19.302], [2.834, 6.044, 18.675], [9.468, 4.035, 17.383], [5.966, 0.245, 13.318], [4.529, 9.988, 17.345], [7.395, 4.676, 13.086], [6.794, 2.459, 16.291], [5.109, 7.664, 15.966], [7.137, 9.224, 14.403], [1.305, 0.635, 19.946], [2.068, 0.276, 15.383], [2.117, 4.36, 15.948], [4.47, 9.446, 13.248], [4.259, 3.42, 13.257], [5.538, 0.905, 15.194], [7.529, 8.096, 17.104], [8.529, 7.758, 13.985], [8.932, 10.463, 19.729], [7.676, 0.584, 12.306], [10.551, 1.437, 14.034], [7.311, 0.418, 17.007], [3.571, 1.266, 16.383], [3.852, 3.763, 19.517], [2.935, 7.235, 12.628], [5.106, 2.49, 17.322], [10.374, 10.149, 17.586]]}, "run_times": ["melt and quench of 2 cells with the learned potential PET-MAD, 64 runs (168 atoms): 2,068 to 5,684 s each on 4 vCPUs (AMD EPYC, Intel Xeon).", "r²SCAN relaxation, 127 runs (168 atoms): 86 to 1,013 s each on 16 vCPUs (AMD EPYC, Intel Xeon).", "HSE06 single point, 4 runs (168 atoms): 453 to 601 s each on 16 vCPUs (AMD EPYC)."]}